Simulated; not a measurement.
{"formula": "Mg4Ag5In", "space_group": "P4/mmm", "property": "Bader charges", "method": {"name": "r²SCAN, with Bader's analysis of the density", "program": "our DFT code", "known_error": "In our tests on over 100 crystals, our DFT code's and VASP's mean charges of an element differed by 0.01 e in the median, and by about 0.3 e at most, in perchlorates, where our DFT code's match a calculation with all the electrons."}, "notes": ["Sites are numbered by element in the order of the structure's list, and are given only where an element's atoms differ by 0.05 e or more.", "A Bader charge is not an oxidation state: in a salt it's usually smaller, and in an alloy it also counts how the atoms share the space.", "Our own script averages the atoms' charges, and gives any maximum of the density on a bond between two like atoms of a non-metal or metalloid to those atoms.", "Electrons between the atoms, as in an electride, count as an atom's unless the density has a maximum there."], "values": {"mean_charges_e": {"Mg": 1.56, "Ag": -1.29, "In": 0.2}, "charges_of_unlike_sites_e": {"Ag1": -1.54, "Ag2": -1.55, "Ag3": -0.89}, "mean_basin_volumes_Å3": {"Mg": 6.3, "Ag": 27.7, "In": 20.7}}, "structure": {"cell": {"a": 3.339, "c": 16.516}, "sites": [["Mg", "2g", 0, 0, 0.0985], ["Mg", "2g", 0, 0, 0.2945], ["Ag", "1c", 0.5, 0.5, 0], ["Ag", "2h", 0.5, 0.5, 0.198], ["Ag", "2h", 0.5, 0.5, 0.391], ["In", "1b", 0, 0, 0.5]], "relaxed_in": "r²SCAN", "starting_structure": "a calculated one, made by putting other elements into a structure from the Materials Project or the Crystallography Open Database and relaxing it with the learned potential PET-OMat"}, "ground_state": {"method": "r²SCAN", "program": "our DFT code", "energy_above_hull_meV_per_atom": 18, "magnetic_order": "none"}, "run_times": {"this_property": ["Our DFT code, r²SCAN single point with Bader charges (10 atoms, 484 k-points): 26 s on 4 vCPUs (AMD EPYC)."]}}